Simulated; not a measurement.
{"formula": "ScVO2(SeO3)2", "space_group": "P2_1/c", "property": "effective masses", "method": {"name": "r²SCAN without spin–orbit coupling or phonons, as the bare bands' conductivity masses, averaged over each edge's carriers at 300 K", "program": "The DFT code and BoltzTraP2 26.3.1"}, "notes": ["A carrier's mass is the harmonic mean over directions.", "The distance to the next band is the least at one k-point, among the states within 0.1 eV of the edge.", "A density-of-states mass gives the effective density of states at 300 K, and can lie under the conductivity mass where a band isn't parabolic.", "Values are capped at 50 mₑ. A heavier mass is only rough, and the interpolation's noise can make it far too light.", "Coordinates of k are in the reciprocal axes of the conventional cell.", "The remaining notes are on the crystal's structure and ground state.", "In our tests on thirteen oxides of pentavalent V, the gap in r²SCAN was from 13% narrower than the measured one to 30% wider, and more often wider."], "caution": "Some of these results are doubtful; see the notes after them.", "structure": {"cell": {"a": 9.005, "b": 5.138, "c": 15.037, "beta": 110.46}, "sites": [["Sc", "4e", 0.1927, 0.1954, 0.1105], ["V", "4e", 0.3715, 0.6472, 0.0162], ["Se", "4e", 0.06, 0.1942, 0.3697], ["Se", "4e", 0.3939, 0.7092, 0.8045], ["O", "4e", 0.0023, 0.5219, 0.5997], ["O", "4e", 0.1072, 0.5123, 0.1645], ["O", "4e", 0.1593, 0.0801, 0.4841], ["O", "4e", 0.2959, 0.7268, 0.8839], ["O", "4e", 0.3001, 0.6107, 0.5609], ["O", "4e", 0.3193, 0.0662, 0.2475], ["O", "4e", 0.4167, 0.0972, 0.6266], ["O", "4e", 0.4403, 0.2122, 0.4597]], "relaxed_in": "r²SCAN", "starting_structure": "a measured one from the Crystallography Open Database"}, "values": {"electron_mass_mₑ": 32, "electron_masses_by_direction_mₑ": {"at 3° from c": 18, "along b": 32, "at 3° from the normal to the bc plane": "over 50"}, "electron_density_of_states_mass_mₑ": 16, "effective_density_of_conduction_states_at_300_K_per_cm3": 1.6e+21, "conduction_bottom_at": "zone-boundary point k = (0.5, 0, 0)", "distance_to_the_next_conduction_band_eV": 0.0, "hole_mass_mₑ": 5.0, "hole_masses_by_direction_mₑ": {"along c": 2.1, "along b": 11, "normal to the bc plane": 21}, "hole_density_of_states_mass_mₑ": 8.3, "effective_density_of_valence_states_at_300_K_per_cm3": 6e+20, "valence_top_at": "near k = (0.18, 0, 0.11)", "distance_to_the_next_valence_band_eV": 0.0}, "ground_state": {"method": "r²SCAN", "program": "dft", "energy_above_hull_meV_per_atom": 0, "magnetic_order": "none"}, "notes_on_the_results": {"notes": ["Electrons, whose edge lies at the zone-boundary point k = (0.5, 0, 0): 18.4 mₑ at 3° from c, 31.9 along b and 120 at 3° from the normal to the bc plane, with a harmonic mean of 31.9. Their density-of-states mass, with all bands and valleys, is 16.2 mₑ. At the edge's own wavevector, the next band lies 0.05 eV higher. Among the states within 0.1 eV of the edge, that vertical distance falls to zero.", "The valence band comes within 0.02 eV of its top at the zone-boundary point k = (0.5, 0, 0) too.", "The interpolation failed our checks on a uniform k-mesh of 84 points, so these masses are from one of 240, with any finer points near the band edges.", "The remaining notes are on the crystal's structure and ground state.", "Another structure of this formula, a measured one (COD 4336279) in space group P2_1/c too but with its atoms arranged differently, lies 7 meV per atom above the crystal."], "on_the_method": {"known_error": "We have no test on bands as narrow as its electrons' and holes', whose masses depend strongly on the functional, and whose real carriers often hop as small polarons."}}, "run_times": {"this_property": ["r²SCAN single point with band energies, 16 runs (48 atoms, 18 k-points): from 11 s (bands at 1 k-point) to 2.9 min (bands at 375 k-points) on 16 vCPUs (AMD EPYC), summing to 25 min.", "BoltzTraP2, band interpolation and Boltzmann transport (48 atoms, 18 bands, 452 irreducible k-points): 26 s on 4 vCPUs (AMD EPYC).", "BoltzTraP2, band interpolation and Boltzmann transport (48 atoms, 18 bands, 1,928 irreducible k-points): 87 s on 32 vCPUs (Intel Xeon).", "Together these used 7.5 vCPU-hours."]}}